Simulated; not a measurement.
{"material": "amorphous Si₄₂Al₄₀Zr₁₈ oxide", "nominal_atomic_percent": {"Al": 14.29, "O": 64.29, "Si": 15.0, "Zr": 6.43}, "how_its_cells_were_made": "The learned potential PET-MAD-S 1.6 cooled 6 melts of about 98 atoms (starting temperature 3800 to 4300 K) at 83 to 95 K/ps, with its pressure corrected to DFT's, to 45% of their starting temperature, and then to 300 K in a few ps. VASP, in r²SCAN+rVV10 without spin, then relaxed each glass's atoms and volume at 0 K. Springs kept the hot anions from pairing. So fast a quench leaves more disorder than a real glass has, and the composition may really crystallise or unmix.", "cell": "Number 4 of 6. One cell's values scatter about the glass's.", "atoms_in_the_cell": {"Al": 14, "O": 63, "Si": 15, "Zr": 6}, "structure": {"method": "A learned potential's quench, last relaxed in r²SCAN+rVV10 by our DFT code.", "cubic_cell_side_angstrom": 11.166, "positions_angstrom": {"Al": [[4.36, 3.67, 9.64], [9.2, 1.82, 7.66], [4.71, 1.19, 5.47], [10.79, 10.51, 7.33], [5.99, 8.74, 2.87], [3.63, 0.98, 8.46], [6.72, 5.14, 0.05], [1.15, 6.49, 4.72], [8.74, 6.22, 9.6], [8.22, 6.57, 6.54], [0.82, 3.35, 4.82], [2.47, 7.7, 0.58], [3.22, 3.56, 7.02], [7.85, 0.65, 5.79]], "O": [[10.3, 3.52, 4.74], [3.44, 0.03, 4.82], [9.73, 8.08, 1.57], [7.98, 2.17, 8.78], [7.66, 9.27, 0.12], [10.94, 8.82, 7.05], [7.28, 6.83, 10.59], [4.62, 1.76, 9.73], [3.77, 7.2, 7.5], [2.93, 8.38, 10.17], [10.73, 2.47, 8.03], [7.76, 3.81, 3.96], [5.58, 5.34, 4.09], [9.13, 0.13, 7.04], [3.95, 10.44, 0.18], [7.6, 9.29, 3.23], [4.87, 10.13, 2.64], [2.69, 7.42, 4.88], [8.57, 4.93, 6.19], [3.88, 10.45, 8.68], [5.46, 8.7, 10.0], [1.53, 1.98, 4.01], [6.72, 0.37, 10.56], [0.2, 6.34, 6.17], [3.87, 4.78, 5.93], [8.23, 0.15, 1.62], [2.63, 8.52, 2.13], [10.2, 8.66, 10.18], [5.02, 5.22, 10.73], [9.31, 11.14, 10.42], [6.51, 6.73, 6.76], [1.46, 10.29, 3.73], [6.17, 0.43, 5.91], [0.19, 10.7, 8.98], [0.15, 7.49, 3.63], [0.3, 10.31, 0.59], [9.97, 9.92, 3.29], [7.87, 4.69, 9.77], [2.89, 0.6, 2.27], [6.51, 2.99, 10.81], [5.11, 8.18, 4.32], [4.46, 2.46, 4.27], [0.82, 6.86, 8.59], [8.34, 0.55, 4.17], [7.89, 6.41, 3.4], [3.35, 3.48, 11.11], [1.7, 4.81, 4.26], [5.74, 3.78, 8.49], [5.81, 7.86, 1.37], [1.56, 3.1, 6.47], [6.79, 4.8, 1.71], [3.74, 5.07, 2.11], [2.09, 1.74, 8.61], [5.17, 1.3, 1.25], [8.39, 2.36, 6.14], [3.17, 4.48, 8.55], [8.85, 7.84, 5.58], [9.94, 6.14, 10.81], [0.76, 7.63, 0.72], [4.05, 1.94, 6.97], [9.34, 6.77, 8.02], [2.72, 6.09, 11.11], [0.69, 0.55, 6.59]], "Si": [[6.51, 8.18, 11.12], [8.0, 10.84, 0.09], [5.72, 1.56, 10.93], [4.07, 9.55, 9.98], [3.68, 4.9, 0.55], [8.53, 10.65, 3.05], [8.78, 3.69, 5.22], [10.67, 10.24, 10.33], [10.92, 7.27, 7.41], [7.0, 5.08, 3.27], [4.22, 0.02, 1.59], [7.08, 3.36, 9.23], [10.39, 7.55, 0.2], [0.94, 1.87, 7.49], [2.24, 0.59, 3.78]], "Zr": [[3.81, 4.23, 3.92], [3.27, 9.08, 3.98], [0.42, 9.18, 2.24], [9.22, 7.83, 3.71], [2.69, 6.5, 8.91], [4.84, 6.67, 5.86]]}}, "density": {"method": "The volume that VASP's r²SCAN+rVV10 gave after the learned potential's quench.", "known_error": "It was 4% from the measured density (root mean square) in 45 oxide glasses and dense films.", "g_per_cm3": 2.81}, "thermal_conductivity": {"method": "Calculated by the harmonic theory of Allen and Feldman, in r²SCAN+rVV10 without spin, by our plane-wave PAW DFT code. That relaxed the cell's atoms again at its volume, to 0.003 eV/Å, and found its force constants by perturbation theory, at 500 eV and Γ. They were interpolated to 4×4×4 wavevectors, with the long-ranged forces of the Born charges. A mode's diffusivity sums its couplings to the others by the heat flux, and we gave that sum's delta function a Gaussian's standard deviation of 1.5 meV, which is four spacings of the lower half of the modes. The modes have Bose–Einstein statistics, and the structure is frozen at every temperature. Anharmonicity, the long free paths of sound waves, any electrons' heat and a film's interfaces are left out.", "known_error": "It usually reads low, and it failed its check on films. For about 55 bulk oxide glasses at room temperature, it gave a median 0.8 of the measured value, and 0.65 to 1.1 for eight in ten. About a quarter of those were measured as diffusivities, which we multiplied by our own heat capacities. For 19 oxide and nitride films the median was 0.8 too, but that range was 0.5 to 1.6, and it predicted the changes between one laboratory's films no better than assuming none. In–Zn and In–Ga–Zn oxides read 0.45 to 0.75, and no oxide of Hf or Zr could be checked. Other temperatures are nearly unchecked, and the cold values can be much lower still, as Si₃N₄'s was at 100 K.", "at_300_k_w_per_m_k": 0.815, "along_x_y_and_z_at_300_k_w_per_m_k": [0.892, 0.767, 0.787], "by_temperature_w_per_m_k": {"100 K": 0.391, "150 K": 0.553, "200 K": 0.669, "250 K": 0.753, "300 K": 0.815, "400 K": 0.898, "500 K": 0.948, "600 K": 0.98}}, "dielectric_response": {"method": "Perturbation theory in r²SCAN+rVV10 by our DFT code, on a shifted 2×2×2 mesh, with the ions' part from the harmonic modes at Γ. One soft mode can dominate that part in a cell.", "known_error": "These weren't themselves checked against measurements. In 356 oxide cells both constants were a median 2% above those of a method in VASP, whose static constant erred by about 25% against measured oxides. That one was 1.6 to 1.8 times too high for five of nine films with much La or Zr, and only 0.4 to 0.6 of the four highest measured constants, those of Nb₂O₅, SrTa₂O₆, LaLuO₃ and a bismuth borate.", "electronic_dielectric_constant": 2.56, "static_dielectric_constant": 6.04, "mean_born_charges_e": {"Al": 2.77, "O": -1.78, "Si": 3.19, "Zr": 4.29}}, "run_times": ["r²SCAN+rVV10 relaxation, perturbation theory with a field and Allen–Feldman sums in our DFT code (98 atoms): 409 s on 16 vCPUs (AMD EPYC)."]}